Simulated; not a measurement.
{"formula": "Sc2TiGaN", "space_group": "P4/mmm", "property": "electric field gradients and quadrupole couplings", "method": {"name": "r²SCAN", "program": "dft", "known_error": "In our tests on 74 crystals, none a known magnet or with a U, 83 quadrupole couplings lay typically 10% from the measured ones, but small ones can be far off, and in four salts with nearly degenerate d orbitals Fe's Mössbauer splittings were mostly 1.6 to 3 times too large."}, "notes": ["The gradients are for atoms at rest. Vzz is the tensor's principal value of largest size. A coupling is the size of eQVzz/h, for the isotope's tabulated quadrupole moment Q (Stone, IAEA, INDC(NDS)-0833, 2021).", "The gradients are those of the magnetic state, whose order, uneven filling of the orbitals or slight distortion can give a site a gradient or an asymmetry that the structure's symmetry forbids. Where it makes a site's atoms differ, the largest is given. An NQR line leaves out the hyperfine field of that order, which would split it.", "The remaining notes are on the crystal's structure and ground state.", "r²SCAN can give a metal moments that are too large, or that the real one lacks, and can choose the wrong order."], "caution": "Some of these results are doubtful; see the notes after them.", "values": {"sites": {"Sc": {"Vzz_1e21_V_per_m2": -6.92, "asymmetry": 0.21, "isotope": "45Sc", "quadrupole_coupling_size_MHz": 36.8, "highest_NQR_line_MHz": 7.85}, "Ti": {"Vzz_1e21_V_per_m2": -10.8, "asymmetry": 0.0, "isotope": "49Ti", "quadrupole_coupling_size_MHz": 64.7, "highest_NQR_line_MHz": 13.9}, "Ga": {"Vzz_1e21_V_per_m2": -1.87, "asymmetry": 0.0, "Vzz_axis": "along c", "isotope": "69Ga", "quadrupole_coupling_size_MHz": 7.74, "highest_NQR_line_MHz": 3.87}, "N": {"Vzz_1e21_V_per_m2": -1.14, "asymmetry": 0.0, "isotope": "14N", "quadrupole_coupling_size_MHz": 0.564, "highest_NQR_line_MHz": 0.423}}}, "structure": {"cell": {"a": 4.382, "c": 4.097}, "sites": [["Sc", "2e", 0, 0.5, 0.5], ["Ti", "1a", 0, 0, 0], ["Ga", "1c", 0.5, 0.5, 0], ["N", "1b", 0, 0, 0.5]], "relaxed_in": "r²SCAN", "starting_structure": "a calculated one from the Alexandria database"}, "ground_state": {"method": "r²SCAN", "program": "dft", "energy_above_hull_meV_per_atom": 58, "magnetic_order": "antiferromagnetic"}, "notes_on_the_results": {"notes": ["By Löwdin's projections, Ga's p orbital along the axis of Vzz holds 0.99 electrons, and the two across it 0.97 each on average. These counts move charge from anions to cations, so they compare only between sites with like neighbours, and to about 0.03 electron. In our tests an imbalance of under 0.2 electron followed the gradient poorly.", "At Sc, Ti and N, a coarser mesh of k-points may change the gradient by up to a quarter, or by 0.04 × 10²¹ V/m² where it is small."]}, "run_times": {"this_property": ["r²SCAN single point with electric field gradients, 2 runs (10 atoms, spin-polarised): 20 s (1,296 k-points) and 36 s (2,560 k-points) on 16 vCPUs (AMD EPYC).", "r²SCAN single point (10 atoms, 588 k-points, spin-polarised): 15 s on 16 vCPUs (AMD EPYC).", "Together these used 19 vCPU-minutes."]}}